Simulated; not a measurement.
{"formula": "Y2PoO2", "space_group": "I4/mmm", "property": "refractive index and optical absorption", "method": {"name": "r²SCAN with spin–orbit coupling, by independent particles, with the shift that would give HSE06's gap without the coupling, and without excitons, local fields or phonons", "program": "dft", "known_error": "In our tests it missed 15 measured gaps of compounds of Tl, Pb or Bi by 0.4 eV on average, mostly too low, and eight refractive indices were 4% too high."}, "notes": ["Each transition is smeared by 0.1 eV, which limits how well an onset is placed.", "The remaining notes are on the crystal's structure and ground state.", "Rough estimates, from structures that learned potentials relaxed, put some other structures of this formula higher, and DFT didn't calculate them.", "Nearly all the compounds of Po from which the hull is built are copies of like elements' compounds, so a missing competing phase is likelier than usual.", "Without spin–orbit coupling, the gap in r²SCAN of a compound of Pb, Bi or Po can be far wider than the real one, as it is in PbTe and Bi₂Te₃.", "With spin–orbit coupling a gap in r²SCAN is usually too narrow, so it needn't be nearer the real one than the gap without."], "caution": "Some of these results are doubtful; see the notes after them.", "values": {"refractive_index_at_long_wavelengths": 2.73, "electronic_permittivity": 7.45, "refractive_index_at_589_nm": 3.03, "refractive_index_at_589_nm_by_polarisation": {"across c": 3.21, "along c": 2.64}, "birefringence_at_long_wavelengths": 0.378, "birefringence_at_589_nm": 0.568, "abbe_number": null, "onset_of_direct_absorption_at_1_per_μm_eV": 1.72, "onset_above_band_gap_eV": 0.7, "onset_of_direct_absorption_at_10_per_μm_eV": 2.74, "direct_absorption_at_589_nm_per_μm": 4.9, "efficiency_of_an_ideal_solar_cell_0.5_μm_thick_by_direct_absorption_percent": 14.0}, "structure": {"cell": {"a": 3.963, "c": 12.638}, "sites": [["Y", "4e", 0, 0, 0.3341], ["Po", "2a", 0, 0, 0], ["O", "4d", 0, 0.5, 0.25]], "relaxed_in": "r²SCAN", "starting_structure": "a guess, made by putting other elements into another crystal's structure, with its cell estimated from like compounds, by learned potentials and a fit to DFT's volumes"}, "ground_state": {"method": "r²SCAN", "program": "dft", "energy_above_hull_meV_per_atom": 0, "magnetic_order": "none"}, "notes_on_the_results": {"notes": ["Every transition is moved up by 0.15 eV, which without the coupling would make the least direct gap 2.39 eV, as in HSE06. The coupling narrows r²SCAN's least direct gap by 0.66 eV, to 1.57 eV, which the shift makes 1.72 eV. It narrows r²SCAN's band gap by 0.20 eV, and the same change turns the 1.22 eV in HSE06 into 1.02 eV.", "Some polarisation reaches 1 per μm at 1.72 eV, and at 2.87 eV all of them do, a spread of 1.15 eV. By axis, it is first reached at 1.72 eV across c and 2.87 eV along c.", "Up to 9 eV, the mean ε₂, smoothed by 0.1 eV, has peaks of 8.2 at 3.2 eV, 9.9 at 4.3 eV, 8.5 at 5.5 eV and 5.4 at 7.2 eV.", "Light of 589 nm lies above the direct gap, so the index there is the real part of a complex one, which we haven't tested and which can change fast with the wavelength. The mean index rises by 0.1733 from 656 to 486 nm, for an Abbe number of 11.7, which doesn't count, since the crystal absorbs at or near those wavelengths.", "Sunlight (AM1.5G) offers 47.1 mA/cm² above the band gap of 1.02 eV, of which a film 500 nm thick on a mirror, with no reflection at its front, absorbs 21.5 by direct transitions. With only the radiative loss of a perfect absorber with that gap, a film's efficiency would be 14.0%. With so indirect a gap a real film also absorbs with a phonon's help, as silicon does, and could be far more efficient.", "Without the coupling, by the same functional and shift, absorption would reach 1 per μm at 2.39 eV, which is 1.17 eV above its band gap of 1.22 eV; the spread between polarisations would be 0.72 eV; the index at 589 nm would be 3.05; a film's efficiency would be 6.2%."]}, "run_times": {"this_property": ["r²SCAN single point (5 atoms, 100 k-points): 5 s on 4 vCPUs (Intel Xeon).", "HSE06 single point with band energies (5 atoms, 147 k-points, bands at 5 k-points): 19 s on 16 vCPUs (Intel Xeon).", "r²SCAN+SOC single point with band energies (5 atoms, 100 k-points, with a search for the band edges over many further k-points): 26 s on 16 vCPUs (Intel Xeon).", "r²SCAN+SOC single point with independent-particle optics (5 atoms, 243 k-points, 30,375-point k-mesh for the optics, 60 empty bands): 15 min on 32 vCPUs (Intel Xeon).", "r²SCAN single point with independent-particle optics (5 atoms, 243 k-points, 30,375-point k-mesh for the optics, 30 empty bands): 2.7 min on 16 vCPUs (Intel Xeon).", "r²SCAN single point with independent-particle optics (5 atoms, 147 k-points, 30 empty bands, k·p interpolation between the k-points): 56 s on 4 vCPUs (Intel Xeon).", "Together these used 8.9 vCPU-hours."]}}